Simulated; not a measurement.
{"material": "amorphous SiO₂/largely crystalline HfO₂ with an oxide layer of 50% Mg and 50% V, at 3.6×10¹⁴ cations/cm²", "family": "thinner and thicker dipole layers between amorphous silica and largely crystalline hafnia", "design": {"dopant": "V", "codopant": "Mg", "share": 50, "cations": 4}, "added_cations_1e14_per_cm2": {"Mg": 1.81, "V": 1.81}, "method": "Learned potentials made this structure. NEP89 quenched the two films, and PET-MAD relaxed them, and then, with every mass set to 25 u, melted the middle of the stack at 5000 K, held it at 3200 K for 4.5 ps, cooled it to 1400 K in 9 ps and then to 100 K, and relaxed it. r²SCAN at 500 eV (PAW, Γ point, dipole correction) then relaxed it for up to 12 steps, towards 0.12 eV/Å. Atoms tagged 0 stayed where the potentials put them, and those tagged 2 moved as one body. The undoped stacks' and crystalline oxides' values were calculated beforehand in the DFT code, with the same PAW files. A threshold shift is the vacuum step of a blank, which is the same stack with a layer of HfO₂, less this stack's. The blank's layer has as many cations as this one. What HSE06 adds to the blank is taken from a blank with eight. No cell was tested for whether bonds still join the silica to the hafnia.", "check_against_measurements": "At this dose the method failed its check. With La, Al and Y, mean shifts from the blank were 0.165 V off, where predicting no shift gives 0.166, though the three came out in the measured order. From the stack with no layer, which wasn't the check's zero, they were 0.05 V off. The measured values were interpolated or scaled from other doses, and the other elements and quantities are unchecked at this one. Measured with Mg alone, in other stacks: −0.2 V (Ritzenthaler et al., ICICDT 2015) and −0.5 V (Sato et al., VLSI Symposium 2008), both at unknown doses. No measured shift was compared for V.", "limits": "There is no silicon channel, gate metal or fixed charge, and the layer was put at the interface by hand. The potentials have no explicit long-range electrostatics. PET-MAD's energies favour large dipoles more than r²SCAN's do, so it probably exaggerates differences between layers. The slab's free faces can set its gap. The melt's height is fixed by an assumed volume for each oxide, which the added thickness mostly repeats.", "note": "This is one small glass. Its step scatters from glass to glass by 0.6 to 1.2 V, depending on the layer, so only the mean of many is a prediction. A state's shares are as the DFT code divides it among the atoms, and another division would give other shares.", "zero_of_the_shifts": "The blank only adds HfO₂ to HfO₂, which should shift nothing, yet its vacuum step lies 0.21 ± 0.05 V from that of the stack with no layer, for an unknown cause. So the zero of these shifts is unsure by about that much, and those from the blank were mostly more negative than the measured ones. This layer's mean shift is negative from the blank and positive from the stack with no layer, so the calculation doesn't show which way it moves a threshold.", "threshold_shift_of_all_cells_V": {"mean": -0.188, "standard_error": 0.069, "cells": 125, "mean_from_the_stack_with_no_layer": 0.022}, "r2SCAN": {"vacuum_step_hafnia_less_silica_eV": -0.679, "slab_gap_eV": 2.276, "highest_filled_state_shares": {"O": 0.95, "Si": 0.03, "Hf": 0.01, "V": 0.0, "Mg": 0.01}, "lowest_empty_state_shares": {"O": 0.29, "Si": 0.0, "Hf": 0.03, "V": 0.67, "Mg": 0.01}, "threshold_shift_V": -1.19, "largest_force_left_eV_per_angstrom": 0.105, "dopants": {"Mg": {"effective_coordination_number": 3.79, "oxygen_bond_angstrom": 2.056, "share_of_its_oxygens_on_Si": 0.67, "share_of_its_oxygens_on_Hf": 0.33}, "V": {"effective_coordination_number": 3.84, "oxygen_bond_angstrom": 1.707, "share_of_its_oxygens_on_Si": 0.12, "share_of_its_oxygens_on_Hf": 0.75}}, "Si_O_Si_bridges": 42, "oxygens_on_one_Si": 13, "O_O_bonds": 0}, "structure_from_the_learned_potentials": {"cell_angstrom": [10.5, 10.5, 28.0], "elements": "O O O O Si O O Si Si Si O O Si O O O O Si Si O O O O O Si Si O Si O O O O O Si Si Si O Si Si Si Si O O O O O O Si O O O O O O O O O O Si Si Si O O Si O O Si O O O Si O O O Hf O O Hf O O O Hf O O Hf O Hf Hf O O O O Hf Hf Hf O O O Hf Hf O O O O O O O Hf Hf Hf Hf O O Hf Hf O O O O Hf O O Hf Hf O Hf O Hf O O O Hf O O O O O O Hf O O O O O O O V O V Mg O O Mg O O", "tags": "01001011111001110110111010011010100000000111001001101010000100000110111021211212122221222112111221122222221111111222111112112112121212122222121111111111111", "positions_angstrom": [[6.782, 2.084, 7.677], [7.848, 8.418, 10.938], [2.41, 1.189, 8.474], [6.141, 0.869, 5.438], [5.424, 5.76, 17.9], [6.708, 7.78, 6.706], [0.368, 6.95, 16.836], [0.178, 0.886, 11.571], [10.009, 5.444, 9.94], [6.688, 8.641, 12.141], [2.254, 3.454, 11.748], [4.824, 8.987, 5.558], [7.979, 6.825, 7.124], [4.802, 2.112, 12.147], [4.596, 6.261, 9.943], [4.802, 7.957, 14.332], [10.348, 5.186, 8.359], [2.614, 0.375, 9.856], [8.592, 7.339, 10.044], [9.706, 1.882, 8.08], [1.587, 1.061, 10.846], [6.704, 2.701, 14.266], [10.289, 7.125, 10.379], [5.014, 4.557, 7.874], [5.298, 0.852, 11.277], [10.426, 5.354, 6.744], [1.465, 5.712, 6.292], [0.777, 3.638, 12.292], [2.055, 9.311, 9.6], [2.702, 5.34, 8.57], [0.059, 4.467, 11.058], [10.083, 3.88, 6.187], [10.477, 2.195, 12.459], [9.359, 0.531, 8.914], [7.016, 2.098, 6.064], [4.957, 0.007, 6.166], [5.346, 5.989, 5.616], [6.513, 0.741, 8.534], [1.21, 9.049, 8.198], [5.143, 7.518, 6.226], [9.977, 2.309, 6.533], [5.553, 7.572, 11.816], [0.383, 9.954, 12.384], [8.4, 5.712, 10.203], [9.336, 6.486, 6.248], [7.905, 10.429, 8.553], [4.008, 0.143, 10.559], [2.366, 6.455, 7.443], [0.948, 1.643, 6.198], [7.412, 8.317, 13.535], [6.215, 1.256, 10.014], [7.331, 5.355, 7.313], [7.933, 6.901, 16.73], [8.602, 1.874, 5.724], [4.153, 3.699, 10.268], [1.222, 7.476, 7.988], [6.362, 3.542, 5.664], [3.753, 7.246, 7.089], [2.174, 0.802, 6.878], [4.32, 6.557, 11.536], [5.979, 4.816, 6.594], [10.334, 9.829, 8.473], [5.356, 10.391, 7.763], [4.13, 4.898, 9.191], [1.809, 9.721, 6.85], [5.119, 6.747, 16.64], [3.872, 3.576, 12.052], [3.577, 0.885, 6.058], [9.483, 0.754, 10.503], [4.427, 5.129, 12.341], [6.22, 0.026, 17.056], [8.545, 7.534, 8.444], [7.642, 5.741, 20.736], [8.353, 3.803, 16.39], [2.39, 6.86, 21.033], [2.393, 7.34, 18.875], [6.708, 4.837, 18.235], [9.392, 1.608, 21.034], [2.988, 10.169, 18.676], [7.64, 8.267, 20.544], [5.563, 3.455, 16.43], [4.14, 4.276, 22.133], [4.132, 3.02, 20.55], [5.89, 8.233, 22.496], [2.39, 1.611, 21.034], [6.099, 10.178, 12.083], [5.892, 6.859, 21.028], [4.139, 9.526, 22.131], [2.393, 5.426, 22.562], [1.933, 0.29, 14.783], [0.606, 1.64, 16.858], [0.637, 8.266, 20.546], [7.582, 8.177, 18.286], [9.533, 0.387, 17.02], [4.194, 2.959, 18.203], [5.893, 5.425, 22.556], [0.638, 3.017, 20.552], [4.861, 0.682, 16.456], [2.461, 0.475, 16.942], [5.891, 1.609, 21.032], [9.391, 2.981, 22.504], [2.388, 8.233, 22.502], [5.89, 0.173, 22.559], [2.391, 0.175, 22.56], [4.14, 0.494, 20.74], [7.64, 3.017, 20.548], [1.285, 8.259, 14.294], [9.488, 5.586, 17.218], [7.642, 3.035, 18.34], [0.513, 3.006, 18.369], [3.102, 7.564, 15.087], [0.711, 4.312, 16.863], [6.791, 5.461, 14.675], [0.64, 9.522, 22.131], [7.641, 9.521, 22.129], [9.391, 0.172, 22.561], [3.099, 2.51, 16.413], [9.114, 9.423, 18.302], [3.226, 8.888, 16.554], [6.55, 7.458, 15.126], [9.329, 6.958, 18.896], [7.641, 0.492, 20.742], [2.107, 3.968, 15.191], [3.998, 8.541, 18.439], [9.39, 8.23, 22.499], [0.564, 8.141, 18.346], [0.716, 4.264, 13.767], [7.642, 4.275, 22.129], [5.876, 2.094, 18.896], [9.389, 5.424, 22.558], [4.093, 4.896, 18.232], [0.641, 4.274, 22.135], [2.39, 2.162, 18.824], [5.889, 2.984, 22.5], [0.804, 9.752, 17.197], [0.641, 0.49, 20.741], [0.642, 5.739, 20.742], [2.389, 2.984, 22.506], [9.392, 6.858, 21.029], [4.132, 8.269, 20.546], [9.38, 1.734, 18.764], [4.14, 5.743, 20.741], [5.91, 9.663, 18.452], [5.751, 7.061, 18.934], [3.528, 3.309, 13.86], [2.833, 5.698, 15.415], [0.688, 9.837, 14.209], [9.758, 10.215, 15.049], [6.878, 3.896, 15.367], [1.372, 8.128, 11.262], [7.496, 1.095, 17.088], [2.901, 7.253, 11.879], [4.728, 2.197, 14.976], [6.919, 9.197, 16.339], [9.385, 4.256, 18.727]]}, "structure_after_r2SCAN": {"cell_angstrom": [10.5, 10.5, 28.0], "elements": "O O O O Si O O Si Si Si O O Si O O O O Si Si O O O O O Si Si O Si O O O O O Si Si Si O Si Si Si Si O O O O O O Si O O O O O O O O O O Si Si Si O O Si O O Si O O O Si O O O Hf O O Hf O O O Hf O O Hf O Hf Hf O O O O Hf Hf Hf O O O Hf Hf O O O O O O O Hf Hf Hf Hf O O Hf Hf O O O O Hf O O Hf Hf O Hf O Hf O O O Hf O O O O O O Hf O O O O O O O V O V Mg O O Mg O O", "tags": "01001011111001110110111010011010100000000111001001101010000100000110111021211212122221222112111221122222221111111222111112112112121212122222121111111111111", "positions_angstrom": [[6.782, 2.084, 7.677], [7.929, 8.525, 10.835], [2.41, 1.189, 8.474], [6.141, 0.869, 5.438], [5.452, 6.154, 17.734], [6.708, 7.78, 6.706], [0.423, 7.404, 16.657], [0.144, 0.954, 11.535], [10.031, 5.46, 9.939], [6.786, 8.708, 12.042], [2.297, 3.456, 11.71], [4.824, 8.987, 5.558], [7.979, 6.825, 7.124], [4.855, 2.151, 12.172], [4.589, 6.288, 9.904], [4.963, 8.32, 14.16], [10.348, 5.186, 8.359], [2.594, 0.389, 9.861], [8.651, 7.369, 10.034], [9.706, 1.882, 8.08], [1.536, 1.111, 10.785], [6.887, 3.034, 14.042], [10.343, 7.141, 10.371], [5.014, 4.557, 7.874], [5.295, 0.886, 11.271], [10.426, 5.354, 6.744], [1.465, 5.712, 6.292], [0.827, 3.67, 12.265], [2.06, 9.318, 9.603], [2.702, 5.34, 8.57], [0.105, 4.471, 11.023], [10.083, 3.88, 6.187], [10.498, 2.246, 12.462], [9.359, 0.531, 8.914], [7.016, 2.098, 6.064], [4.957, 0.007, 6.166], [5.346, 5.989, 5.616], [6.513, 0.741, 8.534], [1.21, 9.049, 8.198], [5.143, 7.518, 6.226], [9.977, 2.309, 6.533], [5.733, 7.543, 11.74], [0.336, 10.002, 12.304], [8.434, 5.753, 10.232], [9.336, 6.486, 6.248], [7.905, 10.429, 8.553], [3.968, 0.196, 10.609], [2.366, 6.455, 7.443], [0.948, 1.643, 6.198], [7.62, 8.463, 13.386], [6.177, 1.287, 9.989], [7.331, 5.355, 7.313], [7.98, 7.189, 16.598], [8.602, 1.874, 5.724], [4.183, 3.701, 10.256], [1.222, 7.476, 7.988], [6.362, 3.542, 5.664], [3.753, 7.246, 7.089], [2.174, 0.802, 6.878], [4.432, 6.6, 11.507], [5.979, 4.816, 6.594], [10.334, 9.829, 8.473], [5.356, 10.391, 7.763], [4.13, 4.898, 9.191], [1.809, 9.721, 6.85], [5.131, 7.139, 16.458], [3.913, 3.627, 12.032], [3.577, 0.885, 6.058], [9.433, 0.824, 10.491], [4.532, 5.164, 12.273], [6.395, 0.338, 16.699], [8.545, 7.534, 8.444], [7.68, 6.222, 20.567], [8.476, 4.185, 16.218], [2.428, 7.342, 20.863], [2.464, 7.873, 18.726], [6.724, 5.223, 18.076], [9.43, 2.09, 20.864], [3.51, 10.824, 18.257], [7.678, 8.749, 20.374], [5.763, 3.705, 16.266], [4.178, 4.758, 21.963], [4.17, 3.501, 20.38], [5.928, 8.714, 22.326], [2.428, 2.093, 20.865], [6.122, 10.203, 12.018], [5.93, 7.34, 20.858], [4.178, 10.007, 21.961], [2.431, 5.908, 22.393], [2.007, 0.477, 14.515], [0.699, 2.103, 16.565], [0.675, 8.748, 20.377], [7.68, 8.562, 18.094], [9.664, 0.805, 16.87], [4.227, 3.327, 18.124], [5.932, 5.906, 22.387], [0.676, 3.499, 20.382], [5.096, 0.854, 15.914], [2.611, 0.79, 16.6], [5.929, 2.09, 20.863], [9.429, 3.463, 22.335], [2.426, 8.715, 22.333], [5.928, 0.654, 22.39], [2.43, 0.656, 22.391], [4.178, 0.976, 20.571], [7.678, 3.498, 20.379], [1.441, 8.387, 14.107], [9.595, 5.982, 17.063], [7.677, 3.442, 18.129], [0.576, 3.399, 18.192], [3.303, 7.786, 14.928], [0.862, 4.748, 16.752], [6.832, 5.771, 14.506], [0.678, 10.004, 21.962], [7.679, 10.003, 21.96], [9.429, 0.653, 22.391], [3.28, 2.775, 16.321], [9.207, 9.797, 18.097], [3.222, 9.171, 16.37], [6.683, 7.759, 14.978], [9.398, 7.357, 18.734], [7.679, 0.974, 20.573], [2.201, 4.19, 15.12], [4.13, 8.99, 18.227], [9.428, 8.712, 22.329], [0.611, 8.557, 18.197], [0.8, 4.376, 13.7], [7.68, 4.756, 21.96], [5.938, 2.477, 18.725], [9.428, 5.906, 22.389], [4.127, 5.27, 18.012], [0.679, 4.755, 21.966], [2.399, 2.656, 18.743], [5.928, 3.466, 22.331], [0.977, 10.298, 17.317], [0.679, 0.972, 20.572], [0.681, 6.22, 20.573], [2.427, 3.465, 22.336], [9.431, 7.339, 20.86], [4.17, 8.75, 20.377], [9.447, 2.135, 18.57], [4.178, 6.224, 20.572], [6.065, 10.031, 18.131], [5.783, 7.476, 18.738], [3.587, 3.447, 13.787], [2.989, 5.904, 15.164], [0.77, 9.942, 14.082], [9.922, 10.315, 15.033], [7.012, 4.21, 15.176], [1.431, 8.131, 11.353], [7.621, 1.45, 16.84], [3.057, 7.348, 11.932], [4.974, 2.422, 14.712], [7.164, 9.499, 16.095], [9.437, 4.654, 18.551]]}, "run_times": ["melt and quench of 2 cells with the learned potential PET-MAD, 64 runs (155 atoms): 1,816 to 5,618 s each on 4 vCPUs (AMD EPYC, Intel Xeon).", "r²SCAN relaxation, 128 runs (155 atoms): 90 to 798 s each on 16 vCPUs (AMD EPYC, Intel Xeon).", "HSE06 single point, 4 runs (155 atoms): 434 to 780 s each on 16 vCPUs (AMD EPYC)."]}